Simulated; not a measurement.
{"formula": "Ba2UN3", "space_group": "Cmme", "property": "refractive index and optical absorption", "method": {"name": "r²SCAN by independent particles, moved to HSE06's gap, without excitons, local fields, phonons or spin–orbit coupling", "program": "dft", "known_error": "In our test on PbTe, whose gap spin–orbit coupling nearly closes, this method falsely made it a solar cell of 28% efficiency."}, "notes": ["Spin–orbit coupling, which is left out, splits a partly filled f shell, and may change the gap and this spectrum markedly.", "The onsets share the error of HSE06's gap. We have no test on such magnets, and in our tests on four magnetic dioxides of actinides HSE06 missed the measured gap by 0.3 eV on average.", "The remaining notes are on the crystal's structure and ground state.", "A partly filled 5f shell has several states in r²SCAN, and a calculation can end in one that is up to 0.1 eV per atom above the lowest, with another gap and another ranking of the magnetic orders. In our tests against measurement, r²SCAN bound U₂N₃ too strongly, by 0.12 to 0.15 eV per atom, though it had UN's formation energy right.", "The ground state's moments on uranium are the spins alone, without the orbital moments that spin–orbit coupling brings. The real moments on uranium, and their order, may be quite different, or they may vanish.", "r²SCAN puts the filled 5f levels of uranium too high and the empty ones too low, so the real gap may be much wider than r²SCAN's.", "The ground state's two gaps alone don't show whether spin–orbit coupling has inverted the bands.", "With spin–orbit coupling a gap in r²SCAN is usually too narrow, unless the bands are inverted, so it needn't be nearer the real one than the gap without.", "r²SCAN can choose the wrong magnetic order, or give one to a crystal that really has none."], "caution": "Some of these results are doubtful; see the notes after them.", "values": {"refractive_index_at_long_wavelengths": 2.95, "electronic_permittivity": 8.73, "refractive_index_at_589_nm": 2.73, "refractive_index_at_589_nm_by_polarisation": {"along a": 2.84, "along b": 2.62, "along c": 2.76}, "birefringence_at_long_wavelengths": 0.341, "birefringence_at_589_nm": 0.217, "abbe_number": null, "onset_of_direct_absorption_at_1_per_μm_eV": 1.1, "onset_above_band_gap_eV": 0.49, "onset_of_direct_absorption_at_10_per_μm_eV": 1.33, "direct_absorption_at_589_nm_per_μm": 24, "efficiency_of_an_ideal_solar_cell_0.5_μm_thick_by_direct_absorption_percent": 14.3}, "structure": {"cell": {"a": 6.174, "b": 13.693, "c": 6.047}, "sites": [["Ba", "8m", 0, 0.0981, 0.2392], ["U", "4g", 0, 0.25, 0.7507], ["N", "4e", 0.25, 0.25, 0], ["N", "8m", 0, 0.1061, 0.7305]], "relaxed_in": "r²SCAN", "starting_structure": "a calculated one from the Alexandria database"}, "ground_state": {"method": "r²SCAN", "program": "dft", "energy_above_hull_meV_per_atom": 37, "magnetic_order": "antiferromagnetic"}, "notes_on_the_results": {"notes": ["Spin–orbit coupling takes much of r²SCAN's gap, so this spectrum, which lacks it, may be far from the real one.", "Every transition is moved up by 0.39 eV, which makes the least direct gap 0.61 eV, as in HSE06. That is also its band gap.", "The transition across r²SCAN's least direct gap is forbidden or nearly so: its Kane energy 2|p|²/m is under 0.01 eV. The first transition at that point whose mean Kane energy is 1 eV or more lies 2.82 eV higher.", "Direct absorption that is under 1 per μm, but can still matter in a thick piece, begins at the least direct gap of 0.61 eV.", "Some polarisation reaches 1 per μm at 1.08 eV, and at 1.19 eV all of them do, a spread of 0.11 eV. By axis, it is first reached at 1.17 eV along a, 1.08 eV along b and 1.19 eV along c.", "Up to 8 eV, the mean ε₂, smoothed by 0.1 eV, has peaks of 5.6 at 1.5 eV, 5.6 at 2.1 eV, 6.0 at 4.3 eV and 5.8 at 6.6 eV.", "Light of 589 nm lies above the direct gap, so the index there is the real part of a complex one, which we haven't tested and which can change fast with the wavelength. The mean index doesn't rise from 656 nm to 486, where it is 3.07 and 2.62, so it has no Abbe number.", "Sunlight (AM1.5G) offers 61.7 mA/cm² above the band gap of 0.61 eV, of which a film 500 nm thick on a mirror, with no reflection at its front, absorbs 46.2. With only the radiative loss of a perfect absorber with that gap, a film's efficiency would be 14.3%. That is as uncertain as the absorption near the edge.", "The shift exceeds the gap that it corrects, so the strength of the absorption near the edge is uncertain. Where that absorption is strong, the index is uncertain too, even at long wavelengths. In a magnet one shift for all transitions is crude, and those within an ion's own shell, which colour many such crystals, are missing. With uranium, spin–orbit coupling could lower the edge by anything from almost nothing to about 1.2 eV, and no value from this spectrum is corrected for that. If p, d or f levels of uranium form a band edge, spin–orbit coupling mixes them, which can brighten a weak or forbidden transition, though not one that parity forbids, and can shrink the spread between polarisations. r²SCAN misplaces the f levels of uranium, so the transitions from or to them are unreliable."]}, "run_times": {"this_property": ["HSE06 single point with band energies, 2 runs (24 atoms, 18 k-points, spin-polarised): 8.0 min (bands at 9 k-points) and 9.4 min (bands at 4 k-points) on 16 vCPUs (AMD EPYC).", "PBEsol+U single point (24 atoms, 8 k-points, spin-polarised): 70 s on 4 vCPUs (Intel Xeon Platinum 8259CL).", "HSE06 single point, with its SCF unconverged (24 atoms, 18 k-points, spin-polarised): 1.8 min on 16 vCPUs (AMD EPYC).", "HSE06 single point (24 atoms, 18 k-points, spin-polarised): 12 min on 16 vCPUs (Intel Xeon).", "r²SCAN single point with independent-particle optics (24 atoms, 72 k-points, 185 empty bands, k·p interpolation between the k-points, spin-polarised): 27 min on 16 vCPUs (AMD EPYC).", "r²SCAN single point with independent-particle optics (24 atoms, 72 k-points, 1 k-point for the optics, 118 empty bands, spin-polarised): 4.0 min on 4 vCPUs (Intel Xeon 6975P-C).", "Together these used 16 vCPU-hours."]}}